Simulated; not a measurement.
{"formula": "K2SnBi", "space_group": "Pbcm", "property": "surface energy and work function", "of": {"face": "(1 0 0)", "termination": "K, with Bi at 1.83 Å beneath it as cut"}, "method": {"name": "r²SCAN+rVV10 on a slab", "program": "dft", "known_error": "In our r²SCAN tests, work functions were 0.2 eV too low on average and up to 0.7 (37 faces of 16 crystals), and five elements' mean surface energies within 21% of measurement; compounds' are untested."}, "notes": ["The surface stress is rough: in our test on one face of a metal, it went from 0.8 to 1.9 N/m with the mesh and the thickness.", "The cut isn't flat, but goes round some atoms.", "The cut breaks 13.9 K–K (4.15 to 4.38 Å), 9.3 K–Bi (3.61 to 3.63 Å) and 9.3 K–Sn (3.78 Å) bonds per nm², for the two new faces together.", "The slab is bare and stoichiometric. A learned potential (PET-OMat) chose its cut and starting positions, from which r²SCAN+rVV10 relaxed it. A reconstruction may have been missed, and no other thickness was tried.", "The values leave out spin–orbit coupling."], "caution": "Some of these results are doubtful; see the notes after them.", "values": {"surface_energy_J_per_m2": 0.39, "work_function_eV": 1.51, "tensile_surface_stress_averaged_over_directions_N_per_m": 0.5, "outer_atoms_move_out_from_slab_middle_A": {"K": -0.22}}, "structure": {"cell": {"a": 6.767, "b": 13.329, "c": 6.454}, "sites": [["K", "4d", 0.1122, 0.1666, 0.25], ["K", "4d", 0.3404, 0.4907, 0.25], ["Sn", "4c", 0.5906, 0.25, 0], ["Bi", "4d", 0.159, 0.8951, 0.25]], "relaxed_in": "r²SCAN+rVV10", "starting_structure": "a calculated one from the Materials Project", "slab": {"atoms": 32, "thickness_A": 13.5, "surface_cell": {"a": 6.45, "b": 13.33, "gamma": 90.0}}}, "ground_state": {"method": "r²SCAN+rVV10", "program": "dft", "energy_above_hull_meV_per_atom": 0, "magnetic_order": "none"}, "notes_on_the_results": {"notes": ["The atoms of so soft a crystal can stay where the learned potential left them, with forces under the limit, so the outer atoms' moves are unsure.", "The final run, on a finer mesh than the relaxation's, leaves forces of up to 0.09 eV/Å, so the moves are rough.", "Another cut of this face gives 0.39 J/m²."]}, "run_times": {"this_property": ["The learned potential PET-OMat, first guess at the structure, which DFT may not use (16 atoms): 8 s on 4 vCPUs (AMD EPYC).", "The learned potential PET-OMat, screening and relaxations of candidate slabs, 3 runs (at most 112 atoms): from 31 s (1 face) to 5.9 min (14 faces) on 16 vCPUs (AMD EPYC), summing to 7.2 min.", "r²SCAN+rVV10 relaxation in a fixed cell, 4 runs (cell with vacuum): from 25 s (16 atoms, 36 k-points, 6 steps) to 46 s (32 atoms, 18 k-points, 5 steps) on 16 vCPUs (AMD EPYC), summing to 2.2 min.", "r²SCAN+rVV10 single point, 4 runs: from 2.6 min (32 atoms, 45 k-points, cell with vacuum) to 7.5 min (16 atoms, 396 k-points) on 4 vCPUs, summing to 17 min.", "r²SCAN+rVV10 single point, 3 runs: from 19 s (16 atoms, 360 k-points) to 36 s (32 atoms, 45 k-points, cell with vacuum) on 16 vCPUs (AMD EPYC), summing to 76 s.", "Together these used 4.0 vCPU-hours.", "These runs were for 4 cuts of its faces together."]}}